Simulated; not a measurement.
{"formula": "Rb2KOsO4", "space_group": "I4/mmm", "property": "Bader charges", "method": {"name": "r²SCAN, with Bader's analysis of the density", "program": "our DFT code", "known_error": "In our tests on over 100 crystals, our DFT code's and VASP's mean charges of an element differed by 0.01 e in the median, and by about 0.3 e at most, in perchlorates, where our DFT code's match a calculation with all the electrons."}, "notes": ["Sites are numbered by element in the order of the structure's list, and are given only where an element's atoms differ by 0.05 e or more.", "A range is over the atoms of one site, which the magnetic order or its distortion makes unlike.", "A Bader charge is not an oxidation state: in a salt it's usually smaller, and in an alloy it also counts how the atoms share the space.", "Our own script averages the atoms' charges, and gives any maximum of the density on a bond between two like atoms of a non-metal or metalloid to those atoms.", "The values leave out spin–orbit coupling.", "The remaining notes are on the crystal's structure and ground state.", "The magnetic orders were compared without spin–orbit coupling, which is strong on Os, and can change which is lowest.", "r²SCAN can choose the wrong magnetic order, or give one to a crystal that really has none."], "caution": "The crystal's structure or ground state is in some doubt; see the notes after the results.", "structure": {"cell": {"a": 6.399, "c": 7.545}, "sites": [["Rb", "4d", 0, 0.5, 0.25], ["K", "2a", 0, 0, 0], ["Os", "2b", 0, 0, 0.5], ["O", "8h", 0.2969, 0.2969, 0]], "relaxed_in": "r²SCAN", "starting_structure": "a calculated one, made by putting other elements into a structure from the Materials Project or the Crystallography Open Database and relaxing it with the learned potential PET-OMat"}, "values": {"mean_charges_e": {"Rb": 0.85, "K": 0.85, "Os": 1.83, "O": -1.1}, "charges_of_unlike_sites_e": {"O": {"from": -1.13, "to": -1.06}}, "mean_basin_volumes_Å3": {"Rb": 24.4, "K": 20.2, "Os": 20.7, "O": 16.2}}, "ground_state": {"method": "r²SCAN", "program": "our DFT code", "energy_above_hull_meV_per_atom": 0, "magnetic_order": "antiferromagnetic", "kind_of_order_is_decided_in_this_method": false}, "notes_on_the_results": {"notes": ["The remaining notes are on the crystal's structure and ground state.", "The magnetic order is undecided, since the lowest states are too close to rank with confidence.", "The gap depends on the order: in r²SCAN and on the same k-points, another state, with a net moment of 1.0 μB per formula unit, has a gap that is 0.10 eV narrower.", "A distortion to a lower symmetry strains the crystal by up to 0.7% and shifts atoms by up to 0.03 Å, which is averaged out in the structure that is given.", "Without a U, the gap in r²SCAN of a compound with moments on an open d shell can be several times too narrow."]}, "run_times": {"this_property": ["Our DFT code, r²SCAN single point with Bader charges (16 atoms, 144 k-points, spin-polarised): 29 s on 16 vCPUs (Intel Xeon)."]}}